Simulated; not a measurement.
{"formula": "V3Cr2Ru", "space_group": "P4/mmm", "property": "optical response and colour of a metal", "method": {"name": "r²SCAN", "program": "dft", "known_error": "In our tests on 21 metals, its reflectance near 633 nm missed the measured one by 4 percentage points in the median, but by 19 to 28 in copper, TiN and AuAl₂, and in an earlier test by 38 in VN."}, "notes": ["The spectrum is that of independent particles, without local fields or spin–orbit coupling. The free electrons' damping isn't calculated, but taken as 0.1 eV. The transitions between bands are smeared by 0.1 eV, and their lifetimes, which would smooth peaks and dips, are left out.", "A reflectance is a flat surface's at normal incidence, and the colour is that of its mirror reflection in daylight. They and ε are means over polarisations. The film is free-standing and has that mean ε, and the sunlight is AM1.5G. The sphere is far smaller than the wavelength, and a value for a range is a mean over photon energy.", "These are the figures of the magnetic order that is given, and can change much with that order. The plasma energy and colour can be far off if the moments are false.", "The lowest plasmon is taken as the first energy at which ε₁ rises through zero with an ε₂ under 2, or under 5 if that zero is sharp. The strongest peak of energy loss can lie far higher. Over 8 eV ε₁ often grazes zero, so the plasmon can be many eV wide, and another zero could have counted. Its energy hasn't been tested against measurement.", "The remaining notes are on the crystal's structure and ground state.", "r²SCAN puts the magnetic metals Cr, Fe and Co too low in energy beside many of their compounds, so one that has been made can seem unstable, most of all where that element is among its competing phases.", "r²SCAN can give a metal moments that are too large, or that the real one lacks, and can choose the wrong order."], "structure": {"cell": {"a": 2.947, "c": 8.87}, "sites": [["V", "1a", 0, 0, 0], ["V", "2g", 0, 0, 0.3269], ["Cr", "2h", 0.5, 0.5, 0.1657], ["Ru", "1d", 0.5, 0.5, 0.5]], "relaxed_in": "r²SCAN", "starting_structure": "a calculated one from the Open Quantum Materials Database"}, "values": {"unscreened_plasma_energy_of_free_electrons_eV": 4.86, "least_unscreened_plasma_energy_over_polarisations_eV": 4.36, "polarisation_of_plasmon_and_onset": "across c", "lowest_plasmon_eV": 10.49, "interband_onset_eV": null, "reflectance_percent": {"450 nm": 61, "550 nm": 61, "633 nm": 60, "650 nm": 59}, "permittivity_at_633_nm": {"ε1": 18, "ε2": 40}, "interband_ε2": {"0.5 eV": 43, "0.75 eV": 26, "1 eV": 22, "1.25 eV": 26, "1.5 eV": 29, "2 eV": 40, "3 eV": 31, "5 eV": 10}, "colour_CIELAB": {"L*": 82, "a*": 0, "b*": 0, "C*": 0}, "sunlight_absorbed_by_an_opaque_piece_percent": 40, "daylight_through_a_10_nm_film_percent": 10, "width_of_hyperbolic_range_eV": 0.0, "absorption_of_a_small_sphere_in_water_um2_per_um3": {"400 to 700 nm": 6.8, "700 to 1350 nm": 3.5}, "mean_interband_ε2_from_800_to_2500_nm": 27}, "ground_state": {"method": "r²SCAN", "program": "dft", "energy_above_hull_meV_per_atom": 41, "magnetic_order": "ferrimagnetic"}, "notes_on_the_results": {"notes": ["The free electrons' plasma energy is 4.86 eV (5.1 across c and 4.4 along c). The plasmon is given for light polarised across c, where the crystal conducts best. That polarisation's ε₁ first rises through zero at 0.93 eV, but with an ε₂ of 22 that is too damped to count as a plasmon. The lowest zero that is sharp, or has little loss, is the plasmon at 10.49 eV.", "Up to 8 eV, the mean ε₂ of the transitions between bands has a local peak of 41 at 2.1 eV. For light polarised across c, the ε₂ of the transitions between bands is already over 1 at 0.3 eV, the lowest energy that is looked at, so no onset is given. A clear window, in which it stays under 1 just above the plasmon, is looked for only where the plasmon lies under 5 eV.", "At 633 nm, depending on the polarisation, it reflects 61% across c and 59% along c, a contrast of 2 points.", "Between 0.5 and 5 eV, a small sphere of it in water absorbs with its most prominent peak at 0.94 eV, where its cross-section for each volume is 4.0 μm² per μm³ and ε is 0.63 + 22i for the polarisation that absorbs most. By 5 eV that cross-section has risen further, to 35. The sphere's plasmon needs ε₁ near −3.5 and a small ε₂.", "From 2.81 eV to 3.25 eV, ε₁ is negative for one polarisation and positive for another. But to count as hyperbolic it has to be larger in size than ε₂ in both, and no such range is 0.05 eV wide. Within that stretch it comes nearest at 3.00 eV, where ε is −1.8 + 31i across c and 1.7 + 31i along c."]}, "run_times": {"this_property": ["r²SCAN single point with independent-particle optics (6 atoms, 1,152 k-points, 55 empty bands, spin-polarised): 13 min on 4 vCPUs (AMD EPYC)."]}}